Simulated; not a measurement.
{"formula": "NaLiSr2Br6", "space_group": "R3", "property": "Bader charges", "method": {"name": "r²SCAN+rVV10, with Bader's analysis of the density", "program": "our DFT code", "known_error": "In our tests on over 100 crystals, our DFT code's and VASP's mean charges of an element differed by 0.01 e in the median, and by about 0.3 e at most, in perchlorates, where our DFT code's match a calculation with all the electrons."}, "notes": ["A Bader charge is not an oxidation state: in a salt it's usually smaller, and in an alloy it also counts how the atoms share the space.", "Our own script averages the atoms' charges, and gives any maximum of the density on a bond between two like atoms of a non-metal or metalloid to those atoms.", "The remaining notes are on the crystal's structure and ground state.", "The gap of a halide in r²SCAN+rVV10 is typically 25 to 35% too narrow, by our tests."], "structure": {"cell": {"a": 7.382, "c": 19.726}, "sites": [["Na", "3a", 0, 0, 0], ["Li", "3a", 0, 0, 0.4992], ["Sr", "3a", 0, 0, 0.2996], ["Sr", "3a", 0, 0, 0.8014], ["Br", "9b", 0.042, 0.3332, 0.571], ["Br", "9b", 0.0509, 0.6968, 0.0748]], "relaxed_in": "r²SCAN+rVV10", "starting_structure": "a calculated one from the Alexandria database"}, "values": {"mean_charges_e": {"Na": 0.87, "Li": 0.92, "Sr": 1.6, "Br": -0.83}, "mean_basin_volumes_Å3": {"Na": 9.3, "Li": 4.0, "Sr": 20.0, "Br": 42.3}}, "ground_state": {"method": "r²SCAN+rVV10", "program": "our DFT code", "energy_above_hull_meV_per_atom": 47, "magnetic_order": "none"}, "run_times": {"this_property": ["Our DFT code, r²SCAN+rVV10 single point with Bader charges (10 atoms, 5×5×5 k-mesh): 39 s on 4 vCPUs (Intel Xeon)."]}}